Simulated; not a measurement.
{"series": "Knocking atoms off bare Cu(111), then modified (added O: 1 in the cell, or 1.5 per nm²), along the normal", "what_changes": "the kicked atoms", "about": "These values are gathered from the members' own records, and the series may have further members that aren't given here. A pair of members is compared in the methods that have both. The methods disagree on it if two put it in opposite orders, each by more than any stated margin, and it's otherwise too close to tell if one is within that margin. Signs are counted likewise. A percentage is null where the mean size is within the margin. Agreement between methods doesn't show that they're right.", "quantities": [{"quantity": "the least kick that takes it off, in eV", "methods_and_checks": ["Molecular dynamics in r²SCAN in VASP, on few k-points, with each threshold found to within 3%. Where surfaces are compared, each has one site, chosen for its few bonds to the host, and beside a foreign atom if any is. It needn't be the easiest site. A group's atoms all get the same velocity, and the threshold for a recoil of just one of them could be quite different. A sample was searched again in other functionals. Three thresholds in r²SCAN were checked against electron-beam damage. A threshold's largest part is the energy to free an atom, which was checked by 24 elements' cohesive energies, without zero-point or spin–orbit terms. In r²SCAN those are a mean of 0.36 eV (6%) off, and the differences between elements 0.51 eV (25%), of which 94% have the right sign. The three thresholds meet the marks that were set beforehand, but those differences miss theirs, of 20%, so a comparison between elemental solids is rough."], "members": [{"member": "Cu from atom 50, with 10 bonds to Cu and O", "note": "It probably has to squeeze past another atom.", "r²SCAN": 6.08}, {"member": "CuO from atom 50, with 11 bonds to Cu", "note": "After a weaker kick it comes back while moving fast sideways, and might then bounce off.", "r²SCAN": 7.6}, {"member": "O from atom 60, with 3 bonds to Cu", "note": "Its own record lists doubts.", "r²SCAN": 4.89}]}, {"quantity": "the frozen removal energy, in eV", "methods_and_checks": ["In VASP, on few k-points. The energy to take the kicked atoms far away with every atom frozen, theirs and the slab's, as single points on the r²SCAN structure. The slab and the free atoms are each neutral, and each the lowest that a few starting spins led to. The other methods start from r²SCAN's electronic states, and only rVV10 has long-range dispersion. Nothing relaxes, so it's more than a desorption energy. It can't be measured."], "members": [{"member": "Cu from atom 50, with 10 bonds to Cu and O", "r²SCAN": 5.18, "r²SCAN+rVV10": 5.47, "PBEsol": 5.41, "RPBE": 3.86}, {"member": "CuO from atom 50, with 11 bonds to Cu", "r²SCAN": 6.33, "r²SCAN+rVV10": 6.7, "PBEsol": 6.71, "RPBE": 4.75}, {"member": "O from atom 60, with 3 bonds to Cu", "note": "Its own record lists doubts.", "r²SCAN": 4.7, "r²SCAN+rVV10": 4.82, "PBEsol": 5.28, "RPBE": 4.19}], "agreement": {"margin": 0.1, "all methods": {"on_each_member's_sign": {"agree": 3, "disagree": 0}, "on_each_pair's_order": {"agree": 2, "disagree": 1}}, "r²SCAN+rVV10 against r²SCAN": {"on_each_member's_sign": {"agree": 3, "disagree": 0}, "on_each_pair's_order": {"agree": 3, "disagree": 0}, "mean_difference": 0.26, "mean_absolute_difference_as_percent_of_the_mean_size": 4.8, "mean_absolute_difference_in_changes_between_members_as_percent_of_their_mean_size": 15.3}, "PBEsol against r²SCAN": {"on_each_member's_sign": {"agree": 3, "disagree": 0}, "on_each_pair's_order": {"agree": 3, "disagree": 0}, "mean_difference": 0.397, "mean_absolute_difference_as_percent_of_the_mean_size": 7.3, "mean_absolute_difference_in_changes_between_members_as_percent_of_their_mean_size": 21.5}, "RPBE against r²SCAN": {"on_each_member's_sign": {"agree": 3, "disagree": 0}, "on_each_pair's_order": {"agree": 2, "disagree": 1}, "mean_difference": -1.14, "mean_absolute_difference_as_percent_of_the_mean_size": 21.0, "mean_absolute_difference_in_changes_between_members_as_percent_of_their_mean_size": 65.6}}}]}